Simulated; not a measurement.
{"formula": "HfFeIrAl", "space_group": "F-43m", "property": "band gap under pressure", "method": {"name": "r²SCAN, from cells of slightly less and more volume with the shape and atoms relaxed, at 0 K", "program": "dft", "known_error": "In our tests of r²SCAN on nine mostly stiff crystals without moments, the gap's dE/d ln V was on average 1.0 eV from the measured one and its dE/dP 7 meV per GPa, though a soft crystal's error per GPa can be many times that."}, "notes": ["The slopes leave out spin–orbit coupling, which can change them.", "The remaining notes are on the crystal's structure and ground state.", "r²SCAN puts the magnetic metals Cr, Fe and Co too low in energy beside many of their compounds, so one that has been made can seem unstable, most of all where that element is among its competing phases.", "In an intermetallic compound, boride, carbide or silicide of a transition metal, the gap in r²SCAN can be too wide as well as too narrow."], "values": {"gap_slope_with_pressure_meV_per_GPa": 5.2, "gap_slope_with_log_volume_eV": -1.12, "least_direct_gap_slope_with_log_volume_eV": -1.25, "hydrostatic_bulk_modulus_GPa": 216}, "structure": {"cell": {"a": 6.146}, "sites": [["Hf", "4a", 0, 0, 0], ["Fe", "4c", 0.25, 0.25, 0.25], ["Ir", "4d", 0.75, 0.75, 0.75], ["Al", "4b", 0.5, 0.5, 0.5]], "relaxed_in": "r²SCAN", "starting_structure": "a calculated one from the Open Quantum Materials Database"}, "ground_state": {"method": "r²SCAN", "program": "dft", "energy_above_hull_meV_per_atom": 50, "band_gap_eV": 0.51, "band_gap_with_spin_orbit_eV": 0.46, "magnetic_order": "none"}, "notes_on_the_results": {"notes": ["With 2% less and more volume (steps of 0.02 in ln V), and the shape and atoms relaxed, the pressure changes by +4.50 and −4.13 GPa, which is a bulk modulus of 216 GPa.", "The r²SCAN gap changes by +23 meV when squeezed and by −22 meV when stretched, so dE/d ln V is −1.12 eV and dE/dP is 5.2 meV per GPa.", "The least direct gap changes by +25 meV when squeezed and by −25 meV when stretched, so its dE/d ln V is −1.25 eV and its dE/dP is 5.8 meV per GPa."]}, "run_times": {"this_property": ["r²SCAN relaxation in a fixed cell, 3 runs (4 atoms, 9×9×9 k-mesh, 1 step): 8 to 9 s each on 4 vCPUs (AMD EPYC), summing to 26 s.", "r²SCAN single point with band energies, 3 runs (4 atoms, 7×7×7 k-mesh, bands at 33 k-points): 7 to 9 s each on 4 vCPUs (AMD EPYC), summing to 23 s.", "Together these used 3.3 vCPU-minutes."]}}